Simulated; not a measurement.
{"title": "Next cycle's ligand exchange, on α-cristobalite SiO₂(101) with 4.9 single silanols per nm²: first MgCp₂ binds at O–H and loses Cp as CpH; then H₂O replaces the grafted group's Cp with OH, releasing CpH; and in this step Ti(OMe)₄ monomer binds at the grafted group's O–H and loses OMe as MeOH", "sort": "next cycle's ligand exchange", "process": "Steps of this sort occur in a precursor's half-cycle of atomic layer deposition. These molecules and this surface are one of many combinations that were calculated for comparison, and need not be a working process.", "equation": "Mg–O–H* + Ti(OMe)₄ → Mg–O–Ti(OMe)₃* + MeOH", "notation": "A star marks what is bound to the surface. The atoms before a grafted atom count the surface's hydrogens that its ligands have taken, and it may be bonded to more. Cp is cyclopentadienyl and OMe is methoxo. Ti(OMe)₄ arrives as a monomer. Such compounds can form dimers or chains, and the energies leave out what it takes to part those.", "surface": "α-cristobalite SiO₂(101) with 4.9 single silanols per nm², carrying the product of O–H* + MgCp₂ → O–Mg(C₅H₅)* + CpH, and then of O–Mg(C₅H₅)* + H₂O → O–Mg(OH)* + CpH. Its Mg atom is bonded to two O and one OH of the face's own", "molecules": ["MgCp₂, bis(cyclopentadienyl)magnesium", "H₂O, water", "Ti(OMe)₄, tetramethoxotitanium", "MeOH, methanol"], "series": [{"series": "on α-cristobalite SiO₂(101) with 4.9 single silanols per nm²: first MgCp₂ binds at O–H and loses Cp as CpH; then H₂O replaces the grafted group's Cp with OH, releasing CpH; and in this step TiL₄ binds at the grafted group's O–H and loses L as HL", "what_changes": "the ligand L", "here": "OMe (monomer)"}, {"series": "on α-cristobalite SiO₂(101) with 4.9 single silanols per nm², at a grafted M–OH: Ti(OMe)₄ monomer binds at O–H and loses OMe as MeOH", "what_changes": "the hydroxide or amide that is grafted beneath", "here": "Mg(OH)"}], "method": {"slab": "The slab was cut from the bulk crystal, with two sheets of tetrahedra. Its lowest layers are held at the bulk's places, and their cut bonds are capped with H. Its top was annealed with the learned potential PET-MAD-S 1.6, and r²SCAN+rVV10 then chose among several forms. The cell has r²SCAN+rVV10's own lattice constants. For this record DFT relaxed all but the 40 held atoms of the slab's 114 (MgSi₃₂H₁₆O₆₅), in a periodic cell of 12.86 by 12.86 Å at 99° (1.63 nm²) that is 27.5 Å high. Any DFT that went into making the slab beforehand, as for its lattice constants, was done in our DFT code, another plane-wave PAW code.", "dft": "Plane-wave PAW DFT in VASP 6.6.1, with a cutoff of 500 eV, the Γ point alone, Gaussian smearing of 0.01 eV and a dipole correction. Each gas is one molecule in a box, at the same cutoff. The PAW datasets are VASP's C_GW_new, H_GW, Mg, O_GW_new, Si and Ti_sv_GW, whose projectors are applied in real space on slabs. Structures were converged on r²SCAN+rVV10's own forces, to 0.03 eV/Å unless a doubt says otherwise, by our optimiser, in which a learned potential only chooses the next point. Each energy is then a single point from a fresh start, with its total moment held at a whole number. Where a closed shell on a slab had orbitals that polarise easily, or a narrow gap, a start with opposed moments was tried too, and a triplet if that won, if the gap was narrow or, in r²SCAN+rVV10, if one atom had filled and empty levels close together. A molecule with a small gap was tried at other total moments. Other methods began from r²SCAN+rVV10's moments, and on a slab kept an open shell's total. The lowest state is given, and that search can miss a lower one. The values in HSE06-D3(BJ), rev-vdW-DF2 and RPBE are such single points on r²SCAN+rVV10's structures, and not those methods' own minima or saddles. RPBE has no dispersion term, so can put a state that dispersion binds, as it does a large adsorbed molecule, far too high. Short launches in RPBE start each run, seed its spins, and print the charges of r²SCAN+rVV10's orbitals, which they then hold still. Their energies and forces, of which VASP can warn, aren't used.", "search": "Paths were searched with the potential PET-MAD (PET-MAD-S 1.6, learned from r²SCAN without spin), with D3(BJ) added. From 2 choices of reacting atoms it relaxed 224 poses with the bonds half made, tried to climb from 32 of them to saddles, and drove the bonds from 20 other starts, and found 47 paths, repeats included. A second learned potential made 185 further searches for saddles and relaxed 200 poses of the adsorbed gas. The path that is given began as the second potential's proposal. 9 of the lowest paths were then tried in DFT. The record gives one that runs downhill from the gas if there is one, and otherwise the lowest, preferring those without side reactions. Each saddle has a negative curvature in DFT, and was followed down on both sides. A lower path, or another reaction altogether, may exist. Any barrier between the gas and the path's start wasn't searched for in DFT.", "clusters": "A value “on a cluster” is the slab's in HSE06-D3(BJ), plus the named method's less HSE06-D3(BJ)'s on C4H20MgO8Si2Ti, which is cut from each structure around the reacting atoms, with H on its 6 cut bonds. A gas is its own cluster. Those runs are PySCF's, all-electron and scalar-relativistic (X2C), with density fitting and no counterpoise correction. The functionals are in x2c-TZVPPall with added diffuse functions, and the VV10 and rVV10 terms are evaluated on densities that were converged without them. Whatever the cluster leaves out, such as most of a molecule's binding by dispersion, stays the hybrid's. As a test of the cut, the change from r²SCAN+rVV10 to HSE06-D3(BJ) in the barrier differs by 0.03 eV between cluster and slab, or 3% of that value. In six other cases, ωB97M-V's values on a cluster lay a mean 0.07 eV (6%) from its values on the whole slab in our DFT code, mostly binding more, and 0.19 eV (25%) for one adsorption.", "zero_point_terms": "They are harmonic, from the vibrations of 12 atoms at and around the reacting bonds, with all the others held. Each is for r²SCAN+rVV10's own states, and needn't suit a method whose value is between others. None is given for a value whose free molecule isn't wholly among those atoms. DFT's are from central differences of 0.03 Å, which soften the turning of an X–H, so that a free H₂'s or HF's reads up to about 200i cm⁻¹. "}, "known_errors": ["This sort of step missed our check against measurements. Against 4 measured apparent activation energies, of silanes with silica's OH and of water with Al–CH₃, with zero-point terms added, r²SCAN+rVV10 was off by 0.27 eV on average (31% of their mean size), and too low in 2. On the same structures the error was 0.26 eV (30%) in HSE06-D3(BJ), 0.28 eV (33%) in rev-vdW-DF2, 0.48 eV (56%) in RPBE. Of 5 differences over 0.3 eV between those cases, r²SCAN+rVV10 had the right sign in 3, and was off by 0.45 eV (55%) on average. One reference was measured in supercritical CO₂, and one is our slope through two measured rates. No barrier of a metal precursor, or on a nitride, was checked. As a rough test of energies, one molecule's ligand exchanges in r²SCAN+rVV10 released this share of a whole cycle's measured heat, which includes the film's condensation: 72% for Al₂O₃. These checks, and any counts of repeated searches, are from calculations in our DFT code, another code. On our DFT code's structures for 81 cases, VASP's barriers and energies differed from that code's by a mean 0.016 eV in r²SCAN+rVV10 (1.4% of their mean size), by 0.009 eV or less in HSE06-D3(BJ) and RPBE (under 1%), and by 0.031 eV in rev-vdW-DF2 (3%). In the 38 quickest of 64 cases that were repeated whole, r²SCAN+rVV10's values differed by a median 0.013 eV (1%). But three of those searches ended with another path or site, and had values up to fourfold, or 1.5 eV, apart.", "In 97 random steps of this kind, searched with one potential, a second search with twice the tries found a path more than 0.1 eV lower, or one with no barrier, in 16, where barriers averaged 0.9 eV. Three slower ones hadn't ended, and neither search can find a mechanism that wasn't among its routes.", "In our DFT code, a finer k-mesh moved barriers and reaction energies by under 0.01 eV on average (under 1%), and by 0.17 eV at most.", "Energies are electronic ones, extrapolated to no smearing, with no zero-point, thermal or entropy terms and no spin–orbit coupling. They hold for this slab and coverage, and the slab's size wasn't varied for this case."], "doubts": ["Some of these results are doubtful; see the notes after them."], "reacting_bonds": {"site_and_mechanism": "at an OH bonded to one Mg, with that group's own hydrogen", "bonds_to_form": ["H114–O117", "Ti115–O113"], "bonds_to_break": ["O113–H114"], "bonds_free_to_break_or_stay": ["Ti115–O117"]}, "outcome": "One saddle was found on the path. The path's largest rise is from the adsorbed complex to the products apart.", "values": [{"quantity": "barrier", "definition": "The energy of the saddle less that of the adsorbed complex. The path itself starts 0.03 eV above the latter, and no barrier between those two was calculated.", "eV": {"r²SCAN+rVV10": 0.81, "HSE06-D3(BJ)": 0.83, "rev-vdW-DF2": 0.75, "RPBE": 0.72, "ωB97M-V on a cluster": 0.93}, "agreement": "The slab's 3 methods with dispersion span 0.08 eV, or 10% of r²SCAN+rVV10's value.", "zero_point_term_to_add_eV": {"r²SCAN+rVV10": -0.11}}, {"quantity": "saddle's energy from the gas", "definition": "The energy of the saddle less that of the reactants apart. It's negative where the saddle lies below the gas's level.", "eV": {"r²SCAN+rVV10": -1.33, "HSE06-D3(BJ)": -1.23, "rev-vdW-DF2": -1.12, "RPBE": -0.07, "ωB97M-V on a cluster": -1.17}, "agreement": "The slab's 3 methods with dispersion agree on the sign, and span 0.21 eV, or 16% of r²SCAN+rVV10's value. RPBE, without dispersion, has the same sign as r²SCAN+rVV10."}, {"quantity": "reverse barrier", "definition": "The energy of the saddle less that of the path's end.", "eV": {"r²SCAN+rVV10": 0.44, "HSE06-D3(BJ)": 0.47, "rev-vdW-DF2": 0.42, "RPBE": 0.41, "ωB97M-V on a cluster": 0.58}, "agreement": "The slab's 3 methods with dispersion span 0.05 eV, or 11% of r²SCAN+rVV10's value.", "zero_point_term_to_add_eV": {"r²SCAN+rVV10": -0.14}}, {"quantity": "largest rise", "definition": "Each method's own largest rise from one state to a later one, between the reactants and the products, among the states that it calculated. In r²SCAN+rVV10 it's from the adsorbed complex to the products apart.", "eV": {"r²SCAN+rVV10": 1.29, "HSE06-D3(BJ)": 1.14, "rev-vdW-DF2": 1.13, "RPBE": 0.72, "ωB97M-V on a cluster": 1.19}, "agreement": "The slab's 3 methods with dispersion span 0.16 eV, or 12% of r²SCAN+rVV10's value.", "zero_point_term_to_add_eV": {"r²SCAN+rVV10": -0.05}}, {"quantity": "adsorption energy", "definition": "The energy of the adsorbed complex less that of the reactants apart. It's negative where the gas binds, before it reacts. Only places near the reacting sites were searched.", "eV": {"r²SCAN+rVV10": -2.14, "HSE06-D3(BJ)": -2.06, "rev-vdW-DF2": -1.87, "RPBE": -0.79, "ωB97M-V on a cluster": -2.1}, "agreement": "The slab's 3 methods with dispersion agree on the sign, and span 0.27 eV, or 13% of r²SCAN+rVV10's value. RPBE, without dispersion, has the same sign as r²SCAN+rVV10."}, {"quantity": "reaction energy", "definition": "The energy of the products apart less that of the reactants apart. It's negative where the step releases energy. The surface after was relaxed from this path's end, and may not be in its lowest form.", "eV": {"r²SCAN+rVV10": -0.85, "HSE06-D3(BJ)": -0.92, "rev-vdW-DF2": -0.74, "RPBE": -0.43, "ωB97M-V on a cluster": -0.91}, "agreement": "The slab's 3 methods with dispersion agree on the sign, and span 0.18 eV, or 21% of r²SCAN+rVV10's value. RPBE, without dispersion, has the same sign as r²SCAN+rVV10."}, {"quantity": "reaction energy to the lowest product found", "definition": "The same equation's energy, to the lowest product of a separate search over sites and conformers, which a learned potential proposed and DFT relaxed. No path to that product was calculated. This case's series take this value. Its route or site, before it relaxed: at an OH on Mg, with the proton of a neighbour, an OH bonded to one Mg and one Si, with the protons on and beside the graft free to move. In it O104 is bonded to Si81 and Mg112; O105 is bonded to H109 and Si82; H109 is bonded to O105; O113 is bonded to H114, Mg112 and Ti115; H114 is bonded to O113; Ti115 is bonded to O127, O122, O132, O98 and O113. It's the lower of the two in r²SCAN+rVV10, but in RPBE the product of the plain reaction energy lies lower.", "eV": {"r²SCAN+rVV10": -1.21, "HSE06-D3(BJ)": -1.25, "rev-vdW-DF2": -1.0, "RPBE": -0.1}, "agreement": "The slab's 3 methods with dispersion agree on the sign, and span 0.25 eV, or 21% of r²SCAN+rVV10's value. RPBE, without dispersion, has the same sign as r²SCAN+rVV10."}, {"quantity": "reaction energy before anything leaves", "definition": "The energy of the path's end less that of the reactants apart.", "eV": {"r²SCAN+rVV10": -1.77, "HSE06-D3(BJ)": -1.7, "rev-vdW-DF2": -1.54, "RPBE": -0.48, "ωB97M-V on a cluster": -1.75}, "agreement": "The slab's 3 methods with dispersion agree on the sign, and span 0.23 eV, or 13% of r²SCAN+rVV10's value. RPBE, without dispersion, has the same sign as r²SCAN+rVV10."}, {"quantity": "desorption energy of what leaves", "definition": "The energy of the products apart less that of the path's end. It includes the surface's relaxation afterwards, and no barrier to it was searched for.", "eV": {"r²SCAN+rVV10": 0.92, "HSE06-D3(BJ)": 0.78, "rev-vdW-DF2": 0.79, "RPBE": 0.05, "ωB97M-V on a cluster": 0.84}, "agreement": "The slab's 3 methods with dispersion agree on the sign, and span 0.14 eV, or 15% of r²SCAN+rVV10's value. RPBE, without dispersion, has the same sign as r²SCAN+rVV10.", "zero_point_term_to_add_eV": {"r²SCAN+rVV10": -0.09}}], "rate_constants": {"about": "log₁₀ of rates in s⁻¹ over one saddle at one site, by harmonic transition-state theory. Each takes its method's energies, and r²SCAN+rVV10's quantum vibrations of the atoms that the zero-point terms cover, with those under 50 cm⁻¹ raised to that. The spread is that of the methods with dispersion. It isn't the whole error, since tunnelling, other paths, anharmonic motion and the other atoms' entropy are left out. None is given where a barrier is too low for the theory, or from a molecule that the method binds by under 3kT. They haven't been checked against measurements, and aren't rates of growth or etching.", "tables": [{"of": "From the adsorbed complex over the saddle. The molecule can desorb instead, so this doesn't rank gases by how readily they react. The products lie above this saddle, so the whole step can be far slower.", "rates": [{"celsius": 100, "log10_per_second": {"r²SCAN+rVV10": 2.9, "HSE06-D3(BJ)": 2.7, "rev-vdW-DF2": 3.7, "RPBE": 4.1, "ωB97M-V on a cluster": 1.4}, "spread_in_decades": 2.3}, {"celsius": 200, "log10_per_second": {"r²SCAN+rVV10": 5.0, "HSE06-D3(BJ)": 4.8, "rev-vdW-DF2": 5.6, "RPBE": 5.9, "ωB97M-V on a cluster": 3.8}, "spread_in_decades": 1.8}, {"celsius": 300, "log10_per_second": {"r²SCAN+rVV10": 6.3, "HSE06-D3(BJ)": 6.1, "rev-vdW-DF2": 6.8, "RPBE": 7.1, "ωB97M-V on a cluster": 5.3}, "spread_in_decades": 1.5}, {"celsius": 400, "log10_per_second": {"r²SCAN+rVV10": 7.2, "HSE06-D3(BJ)": 7.1, "rev-vdW-DF2": 7.7, "RPBE": 7.9, "ωB97M-V on a cluster": 6.4}, "spread_in_decades": 1.3}]}, {"of": "Backwards from the path's end over the saddle. The molecule can desorb instead, so this doesn't rank gases by how readily they react.", "rates": [{"celsius": 100, "log10_per_second": {"r²SCAN+rVV10": 8.6, "HSE06-D3(BJ)": 8.2, "rev-vdW-DF2": 8.9, "RPBE": null, "ωB97M-V on a cluster": 6.8}, "spread_in_decades": 2.1}, {"celsius": 200, "log10_per_second": {"r²SCAN+rVV10": 9.5, "HSE06-D3(BJ)": 9.2, "rev-vdW-DF2": 9.7, "RPBE": null, "ωB97M-V on a cluster": 8.0}, "spread_in_decades": 1.7}, {"celsius": 300, "log10_per_second": {"r²SCAN+rVV10": 10.0, "HSE06-D3(BJ)": 9.8, "rev-vdW-DF2": 10.3, "RPBE": null, "ωB97M-V on a cluster": 8.9}, "spread_in_decades": 1.4}, {"celsius": 400, "log10_per_second": {"r²SCAN+rVV10": 10.5, "HSE06-D3(BJ)": 10.3, "rev-vdW-DF2": 10.7, "RPBE": null, "ωB97M-V on a cluster": 9.5}, "spread_in_decades": 1.2}]}]}, "notes": ["In the search for the lowest product the protons around the graft could move. So its bridging O usually keeps an H, with a neighbouring group having lost one instead, and the graft can gain a further bond to the surface. The equation shows neither.", "HSE06-D3(BJ)'s exact exchange is on VASP's coarser grid (PRECFOCK = Fast). "], "states": {"about": "All of these are r²SCAN+rVV10's, unless a key names another method. An atom's number is its place in the cell, and a bonded neighbour is any atom within about 1.3 times the sum of the covalent radii, which at a saddle can be a mere contact. Energies count from the surface before the step, with any arriving gas far away. An imaginary wavenumber is from DFT's curvature along a direction that the optimiser's model gave, so its size is roughly a lower limit. Stiff vibrations are the harmonic ones above 1300 cm⁻¹, of the atoms around the reacting bonds alone. A slab's gap and edges are those of the whole thin slab at its k-points, surface states and underside included, so they aren't the material's own. Where a molecule has no bound empty level, its LUMO is a state of its box. The dipole is the whole cell's, and is positive where its positive end is on top. Bader's charges are from VASP's smooth valence density, in basins that critic2 found, and in tests lay up to 0.23 e from those of our DFT code (about 6% of Si's, and 10% of H's). ", "in_order": [{"state": "the surface before the step", "is": "a minimum", "lengths_Å": {"O113–H114": 0.95}, "stiff_vibrations_per_cm": [3918], "bonded_neighbours_Å": {"O113": "H114 0.95, Mg112 1.84", "H114": "O113 0.95"}, "bader_charges_e": {"O113": -1.4, "H114": 0.62}, "gap_eV": {"r²SCAN+rVV10": 5.62, "HSE06-D3(BJ)": 6.67}, "band_edges_from_the_vacuum_eV": {"r²SCAN+rVV10": {"highest_filled": -7.2, "lowest_empty": -1.58}, "HSE06-D3(BJ)": {"highest_filled": -8.13, "lowest_empty": -1.46}}, "dipole_e_Å": -0.01}, {"state": "the arriving gas", "is": "a molecule of TiC₄H₁₂O₄", "lengths_Å": {"Ti115–O117": 1.8}, "stiff_vibrations_per_cm": [1464, 1478, 1483, 2979, 3046, 3051], "bonded_neighbours_Å": {"Ti115": "O127 1.80, O132 1.80, O117 1.80, O122 1.80", "O117": "C116 1.40, Ti115 1.80"}, "bader_charges_e": {"Ti115": 2.24, "O117": -1.16}, "homo_lumo_gap_eV": {"r²SCAN+rVV10": 4.83, "HSE06-D3(BJ)": 6.11}}, {"state": "the adsorbed complex", "is": "a minimum off the path, the lowest that was found with the gas whole, which may lie at another site", "energy_eV": -2.14, "lengths_Å": {"Ti115–O117": 1.8, "O132–Mg112": 1.95, "Ti115–O113": 2.06}, "stiff_vibrations_per_cm": [1466, 1475, 1487, 2973, 3040, 3074, 3754], "bonded_neighbours_Å": {"Mg112": "O98 1.86, O132 1.95, O113 1.99, O104 2.06", "O113": "H114 0.97, Mg112 1.99, Ti115 2.06", "Ti115": "O117 1.80, O127 1.81, O122 1.87, O132 1.99, O113 2.06", "O117": "C116 1.40, Ti115 1.80", "O132": "C131 1.42, Mg112 1.95, Ti115 1.99"}, "bader_charges_e": {"Mg112": 1.69, "O113": -1.35, "Ti115": 2.27, "O117": -1.13, "O132": -1.26, "sum over the atoms from the gas": -0.03}, "gap_eV": {"r²SCAN+rVV10": 4.44, "HSE06-D3(BJ)": 5.73}, "dipole_e_Å": 0.4, "other_bonds_since_the_reactants": "Mg112–O132 formed"}, {"state": "the path's start", "is": "a minimum", "energy_eV": -2.11, "lengths_Å": {"H114–O117": 2.5, "Ti115–O113": 2.06, "O113–H114": 0.96, "Ti115–O117": 1.81}, "other_bonds_since_the_reactants": "Mg112–O122 formed"}, {"state": "the saddle", "is": "a saddle", "energy_eV": -1.33, "lengths_Å": {"H114–O117": 1.22, "Ti115–O113": 1.92, "O113–H114": 1.21, "Ti115–O117": 2.05}, "angles_deg": {"O113–H114–O117": 142, "Ti115–O117–H114": 71, "H114–O113–Ti115": 77, "O117–Ti115–O113": 70}, "imaginary_wavenumber_per_cm": 1008, "stiff_vibrations_per_cm": [1457, 1473, 1483, 1817, 2984, 3059, 3086], "bonded_neighbours_Å": {"O113": "H114 1.21, Ti115 1.92, Mg112 1.96", "H114": "O113 1.21, O117 1.22, Ti115 2.01", "Ti115": "O132 1.78, O127 1.84, O113 1.92, O122 1.95, O117 2.05, H114 2.01", "O117": "H114 1.22, C116 1.42, Ti115 2.05"}, "bader_charges_e": {"O113": -1.32, "H114": 0.64, "Ti115": 2.25, "O117": -1.2}, "gap_eV": {"r²SCAN+rVV10": 3.82, "HSE06-D3(BJ)": 5.2}, "dipole_e_Å": 0.75, "other_bonds_since_the_reactants": "Mg112–O122 formed, and O78–Mg112 parted"}, {"state": "the path's end", "is": "a minimum", "energy_eV": -1.77, "lengths_Å": {"H114–O117": 0.97, "Ti115–O113": 1.75, "O113–H114": 2.24, "Ti115–O117": 2.25}, "stiff_vibrations_per_cm": [1368, 1449, 1477, 1485, 3036, 3125, 3147, 3686], "bonded_neighbours_Å": {"O113": "Ti115 1.75, Mg112 1.97", "H114": "O117 0.97", "Ti115": "O113 1.75, O132 1.80, O127 1.87, O122 1.97, O117 2.25", "O117": "H114 0.97, C116 1.44, Ti115 2.25"}, "bader_charges_e": {"O113": -1.2, "H114": 0.67, "Ti115": 2.23, "O117": -1.21}, "gap_eV": {"r²SCAN+rVV10": 4.41, "HSE06-D3(BJ)": 5.81}, "dipole_e_Å": 0.62, "other_bonds_since_the_reactants": "Mg112–O122 formed, and O78–Mg112 parted"}, {"state": "the surface after the step", "is": "a minimum", "lengths_Å": {"Ti115–O113": 1.72}, "bonded_neighbours_Å": {"O113": "Ti115 1.72, Mg112 2.00", "Ti115": "O113 1.72, O132 1.80, O127 1.85, O122 1.92"}, "bader_charges_e": {"O113": -1.17, "Ti115": 2.19}, "gap_eV": {"r²SCAN+rVV10": 4.52, "HSE06-D3(BJ)": 5.9}, "band_edges_from_the_vacuum_eV": {"r²SCAN+rVV10": {"highest_filled": -6.61, "lowest_empty": -2.09}, "HSE06-D3(BJ)": {"highest_filled": -7.48, "lowest_empty": -1.58}}, "dipole_e_Å": 0.74, "other_bonds_since_the_reactants": "Mg112–O122 formed, and O78–Mg112 parted"}, {"state": "the leaving gas", "is": "a molecule of CH₄O", "lengths_Å": {"H114–O117": 0.96}, "stiff_vibrations_per_cm": [1368, 1466, 1486, 1501, 2984, 3038, 3113, 3802], "bonded_neighbours_Å": {"H114": "O117 0.96", "O117": "H114 0.96, C116 1.42"}, "bader_charges_e": {"H114": 0.6, "O117": -1.16}, "homo_lumo_gap_eV": {"r²SCAN+rVV10": 6.39, "HSE06-D3(BJ)": 7.06}}]}, "structures": {"about": "Positions in Å of the reacting groups and the atoms that hold them, with the vacuum along +z. The slab is periodic in its plane, so two bonded atoms may be printed a cell apart. The minima and saddles are r²SCAN+rVV10's.", "the path's start": "Mg112 2.88 12.02 14.80; O113 3.19 13.89 15.41; H114 3.58 14.62 14.91; Ti115 4.40 13.41 17.01; C116 5.36 16.07 15.90; O117 5.07 15.09 16.85; H118 4.47 16.65 15.64; H119 6.12 16.76 16.28; H120 5.76 15.62 14.98; C121 3.48 10.62 17.44; O122 3.28 11.80 16.69; H123 3.69 10.86 18.49; H124 4.33 10.04 17.05; H125 2.58 10.00 17.39; C126 7.24 12.93 16.32; O127 5.89 12.49 16.33; H128 7.47 13.51 17.22; H129 7.44 13.55 15.44; H130 7.90 12.05 16.28; C131 4.58 14.23 19.88; O132 4.27 13.37 18.81; H133 4.77 15.24 19.51; H134 5.46 13.87 20.41; H135 3.74 14.26 20.58", "the saddle": "Mg112 2.83 11.92 14.91; O113 2.90 13.73 15.64; H114 3.41 14.81 15.82; Ti115 4.23 13.38 16.98; C116 5.21 16.06 15.76; O117 4.23 15.38 16.52; H118 4.83 17.04 15.45; H119 6.12 16.22 16.35; H120 5.48 15.50 14.85; C121 4.14 10.47 17.36; O122 3.50 11.58 16.76; H123 4.45 10.70 18.38; H124 5.03 10.17 16.78; H125 3.45 9.62 17.38; C126 7.23 13.30 16.45; O127 5.87 12.96 16.27; H128 7.38 13.81 17.41; H129 7.56 13.96 15.64; H130 7.84 12.39 16.43; C131 3.89 14.52 19.78; O132 4.27 13.66 18.75; H133 3.90 15.56 19.43; H134 4.60 14.42 20.61; H135 2.89 14.28 20.14", "the path's end": "Mg112 2.87 11.73 15.02; O113 2.61 13.59 15.58; H114 3.03 15.79 15.62; Ti115 3.85 13.66 16.81; C116 4.85 16.53 15.64; O117 3.75 15.84 16.27; H118 4.51 17.51 15.29; H119 5.62 16.66 16.40; H120 5.24 15.95 14.81; C121 4.56 10.87 17.54; O122 3.64 11.70 16.86; H123 4.75 11.25 18.55; H124 5.51 10.82 17.00; H125 4.15 9.86 17.62; C126 6.91 13.94 16.30; O127 5.57 13.52 16.09; H128 6.98 14.58 17.19; H129 7.26 14.51 15.43; H130 7.56 13.08 16.43; C131 2.75 14.96 19.33; O132 3.59 14.18 18.52; H133 2.62 15.95 18.89; H134 3.21 15.07 20.32; H135 1.77 14.49 19.44"}, "notes_on_the_results": {"doubts": ["The prepared hydroxide is metastable. "]}, "run_times": ["search for the lowest product with the learned potential PET-MAD and D3(BJ), 3 runs (125 to 135 atoms): 727 to 857 s each on 16 vCPUs (AMD EPYC).", "first guesses at the step's saddles with the learned potential PET-MAD and D3(BJ), 3 runs (125 to 135 atoms): 526 to 649 s each on 16 vCPUs (AMD EPYC, Intel Xeon).", "relaxations with a learned potential, and not DFT, 4 runs (114 to 135 atoms): 27 to 65 s each on one shared H100.", "checks of the proposed structures with the learned potential PET-MAD and D3(BJ), 4 runs (125 to 135 atoms): 83 to 408 s each on 8 vCPUs (AMD EPYC, Intel Xeon).", "search for the step's paths with the learned potential PET-MAD and D3(BJ) (135 atoms): 5,341 s on 16 vCPUs (Intel Xeon).", "searches for saddles and their ends with a learned potential, and not DFT, 3 runs (135 atoms): 35 to 377 s each on one shared H100.", "relaxations with the learned potential PET-MAD and D3(BJ), 2 runs (129 atoms): 268 to 285 s each on 16 vCPUs (AMD EPYC).", "single points of a molecule or a capped cluster in HSE06-D3(BJ), ωB97M-V, r²SCAN+rVV10, in a triple-zeta basis, in PySCF, 3 runs (6 to 21 atoms): 16 to 154 s each on 8 vCPUs (AMD EPYC, Intel Xeon).", "single points of a molecule or a capped cluster in HSE06-D3(BJ), ωB97M-V, r²SCAN+rVV10, in a triple-zeta basis, in PySCF, 4 runs (30 to 36 atoms): 238 to 403 s each on 16 vCPUs (AMD EPYC)."]}